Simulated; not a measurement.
{"formula": "Cs2LuP2S7", "space_group": "C2", "property": "electric field gradients and quadrupole couplings", "method": {"name": "r²SCAN+rVV10", "program": "dft", "known_error": "In our tests on 74 crystals, 83 quadrupole couplings of various elements lay typically 10% from the measured ones, and within 25% four times in five, though small ones can be far off."}, "notes": ["The gradients are for atoms at rest. Vzz is the tensor's principal value of largest size. A coupling is the size of eQVzz/h, for the isotope's tabulated quadrupole moment Q (Stone, IAEA, INDC(NDS)-0833, 2021). A site's number counts its element's sites in the structure's order.", "Spin–orbit coupling is left out, which can move the gradients at and beside Lu. In our tests it moved some heavy elements' by next to nothing, and Bi's in Bi₂Se₃ by over half.", "The remaining notes are on the crystal's structure and ground state.", "The gap in r²SCAN+rVV10 is typically 20 to 30% too narrow, by our tests."], "caution": "Some of these results are doubtful; see the notes after them.", "values": {"sites": {"Cs1": {"Vzz_1e21_V_per_m2": -8.58, "asymmetry": 0.86, "isotope": "133Cs", "quadrupole_coupling_size_MHz": 0.712, "highest_NQR_line_MHz": 0.141}, "Cs2": {"Vzz_1e21_V_per_m2": -2.63, "asymmetry": 0.76, "isotope": "133Cs", "quadrupole_coupling_size_MHz": 0.218, "highest_NQR_line_MHz": 0.044}, "Lu": {"Vzz_1e21_V_per_m2": -12.8, "asymmetry": 0.48, "isotope": "175Lu", "quadrupole_coupling_size_MHz": 1076, "highest_NQR_line_MHz": 225}, "P1": {"Vzz_1e21_V_per_m2": 1.54, "asymmetry": 0.94}, "P2": {"Vzz_1e21_V_per_m2": -1.04, "asymmetry": 0.56}, "S1": {"Vzz_1e21_V_per_m2": 18.3, "asymmetry": 0.2, "Vzz_axis": "towards a neighbouring P", "isotope": "33S", "quadrupole_coupling_size_MHz": 30.6, "highest_NQR_line_MHz": 15.4}, "S2": {"Vzz_1e21_V_per_m2": 17.3, "asymmetry": 0.15, "Vzz_axis": "towards a neighbouring P", "isotope": "33S", "quadrupole_coupling_size_MHz": 29.1, "highest_NQR_line_MHz": 14.6}, "S3": {"Vzz_1e21_V_per_m2": 17.3, "asymmetry": 0.1, "Vzz_axis": "towards a neighbouring P", "isotope": "33S", "quadrupole_coupling_size_MHz": 29.1, "highest_NQR_line_MHz": 14.6}, "S4": {"Vzz_1e21_V_per_m2": 18.4, "asymmetry": 0.17, "Vzz_axis": "towards a neighbouring P", "isotope": "33S", "quadrupole_coupling_size_MHz": 30.9, "highest_NQR_line_MHz": 15.5}, "S5": {"Vzz_1e21_V_per_m2": 19.1, "asymmetry": 0.3, "Vzz_axis": "towards a neighbouring P", "isotope": "33S", "quadrupole_coupling_size_MHz": 32.1, "highest_NQR_line_MHz": 16.3}, "S6": {"Vzz_1e21_V_per_m2": 16.8, "asymmetry": 0.27, "Vzz_axis": "towards a neighbouring P", "isotope": "33S", "quadrupole_coupling_size_MHz": 28.1, "highest_NQR_line_MHz": 14.2}, "S7": {"Vzz_1e21_V_per_m2": 17.4, "asymmetry": 0.32, "Vzz_axis": "towards a neighbouring P", "isotope": "33S", "quadrupole_coupling_size_MHz": 29.3, "highest_NQR_line_MHz": 14.9}}}, "structure": {"cell": {"a": 20.744, "b": 6.805, "c": 9.606, "beta": 110.36}, "sites": [["Cs", "4c", 0.03, 0, 0.2655], ["Cs", "4c", 0.2079, 0.4961, 0.3514], ["Lu", "4c", 0.1586, 0.5187, 0.8448], ["P", "4c", 0.0518, 0.5012, 0.4886], ["P", "4c", 0.1649, 0.9806, 0.0417], ["S", "4c", 0.0329, 0.4983, 0.2712], ["S", "4c", 0.1028, 0.2658, 0.6086], ["S", "4c", 0.1007, 0.7455, 0.6008], ["S", "4c", 0.1019, 0.7428, 0.0124], ["S", "4c", 0.109, 0.2336, 0.9937], ["S", "4c", 0.2251, 0.9234, 0.9165], ["S", "4c", 0.2332, 0.9932, 0.2559]], "relaxed_in": "r²SCAN+rVV10", "starting_structure": "a guess, made by putting other elements into another crystal's structure, and relaxing or resizing it with learned potentials"}, "ground_state": {"method": "r²SCAN+rVV10", "program": "dft", "energy_above_hull_meV_per_atom": 0, "magnetic_order": "none"}, "notes_on_the_results": {"notes": ["By Löwdin's projections, S1's p orbital along the axis of Vzz holds 1.17 electrons, and the two across it 1.68 each on average; S4's p orbital along the axis of Vzz holds 1.18 electrons, and the two across it 1.69 each on average; S5's p orbital along the axis of Vzz holds 1.17 electrons, and the two across it 1.70 each on average. These counts move charge from anions to cations, so they compare only between sites with like neighbours, and to about 0.03 electron. In our tests such counts followed large changes of a gradient, but not always those of about 10%.", "Where the asymmetry is near 1, Vzz's sign and axis say little."]}, "run_times": {"this_property": ["r²SCAN+rVV10 single point with electric field gradients (24 atoms, 64 k-points): 37 s on 16 vCPUs (Intel Xeon).", "r²SCAN+rVV10 single point (24 atoms, 64 k-points): 30 s on 16 vCPUs (AMD EPYC).", "Together these used 18 vCPU-minutes."]}}